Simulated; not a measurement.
{"formula": "Ba2Gd2Si4O13", "space_group": "C2/c", "property": "lattice thermal conductivity", "of": {"temperature_K": 300}, "method": {"name": "the phonons' Boltzmann equation with three-phonon, four-phonon and isotope scattering but none by spins, and wave-like tunnelling between branches, on forces from r²SCAN", "program": "The DFT code, phono3py 4.13 and FourPhonon 1.3, with our own scripts for the force constants", "known_error": "In our test of r²SCAN near 300 K on 44 crystals that are bonded in three dimensions, it lay typically 13% above single crystals' measured values and 50% above polycrystals', and one in ten was off by a factor of 2. None of those was a metal or a magnet, or held hydrogen."}, "notes": ["The conductivity is a mean over directions, for the perfect lattice as it is at 0 K, whether or not that survives to this temperature.", "The force constants were fitted to the forces in 70 randomly displaced supercells, with Born charges found by perturbation theory with PBEsol, on the crystal as relaxed in that.", "The forces are those of the antiferromagnetic state that was calculated, at 0 K. Heat that the spins carry is left out, and so is their scattering of phonons. That scattering would lower the lattice's part, above all where the spins are disordered. In our test at 300 K, MnF₂, MnO and MnTe, and NiO and Fe₂O₃ with a U, came out at 0.7 to 1.4 times their measured conductivities, but Cr₂O₃ at 3.4 times.", "The strongest bonds set the cubic forces' share, which says little of a loosely held atom.", "The carriers' medians are weighted by the heat that each mode carries, and that of the free path needn't be the product of the other two. These medians follow whichever modes still carry the heat, so more scattering can raise them.", "Branches are counted from the lowest at each wavevector.", "The phonons' mesh has 126 wavevectors, and a listed mode's share of the heat is that of all its equivalent wavevectors together. The modes nearest Γ also stand for the longer waves that the mesh misses, so their shares, and those of the lowest frequencies, depend on the mesh.", "Tunnelling between branches is in the conductivity, and is left out of the shares of the heat and of the medians.", "The heat capacity and the diffusivity too are the vibrations' alone.", "Wavevectors q are in the reciprocal axes of the conventional cell.", "The remaining notes are on the crystal's structure and ground state.", "The gap in r²SCAN is typically 20 to 30% too narrow, by our tests.", "r²SCAN can choose the wrong magnetic order, or give one to a crystal that really has none."], "caution": "Some of these results are doubtful; see the notes after them.", "values": {"conductivity_W_per_m_K": 2.5, "conductivity_by_axis_W_per_m_K": null, "principal_conductivities_W_per_m_K": null, "isotopically_pure_conductivity_W_per_m_K": 2.6, "conductivity_in_100_nm_grains_W_per_m_K": 1.9, "frequency_below_which_heat_is_carried_in_100_nm_grains_cm-1": {"50%": 57, "90%": 292}, "percent_of_heat_by_the_lowest_three_branches_in_100_nm_grains": 51, "lattice_thermal_diffusivity_mm2_per_s": 1.2, "isochoric_heat_capacity_MJ_per_m3_K": 2.12, "heat_carriers": {"median_free_path_nm": 34, "median_speed_km_per_s": 2.5, "median_lifetime_ps": 13, "percent_of_heat_capacity_that_carries_half_the_heat": 0.56}, "frequency_below_which_heat_is_carried_cm-1": {"50%": 46, "90%": 177}, "percent_of_heat_by_frequency_cm-1": {"0 to 50": 54, "50 to 100": 29, "100 to 150": 6, "150 to 200": 2, "200 to 250": 2, "250 to 300": 1, "300 to 350": 1, "350 to 400": 1, "400 to 450": 1, "over 450": 4}, "percent_of_heat_by_branch": {"1": 21, "2": 23, "3": 17, "4": 6, "5": 8, "6": 2, "7 to 126": 23}, "modes_that_carry_the_most_heat": [{"branch": 3, "at": "q = (0, 0, 1/3)", "equivalent_wavevectors": 2, "frequency_cm-1": 34, "speed_km_per_s": 5.1, "lifetime_ps": 26, "percent_of_heat": 5.0}, {"branch": 3, "at": "q = (1/3, 0, 0)", "equivalent_wavevectors": 2, "frequency_cm-1": 46, "speed_km_per_s": 4.9, "lifetime_ps": 18, "percent_of_heat": 4.3}, {"branch": 1, "at": "q = (0, 0, 1/3)", "equivalent_wavevectors": 2, "frequency_cm-1": 19, "speed_km_per_s": 3.0, "lifetime_ps": 54, "percent_of_heat": 3.5}, {"branch": 2, "at": "q = (1/3, 0, 0)", "equivalent_wavevectors": 2, "frequency_cm-1": 26, "speed_km_per_s": 2.9, "lifetime_ps": 35, "percent_of_heat": 2.8}, {"branch": 2, "at": "q = (0, 0, 1/3)", "equivalent_wavevectors": 2, "frequency_cm-1": 23, "speed_km_per_s": 3.5, "lifetime_ps": 32, "percent_of_heat": 2.8}, {"branch": 2, "at": "q = (0, 1/7, 0)", "equivalent_wavevectors": 2, "frequency_cm-1": 32, "speed_km_per_s": 3.3, "lifetime_ps": 20, "percent_of_heat": 2.4}, {"branch": 2, "at": "q = (0, 1/7, 1/3)", "equivalent_wavevectors": 4, "frequency_cm-1": 32, "speed_km_per_s": 2.5, "lifetime_ps": 22, "percent_of_heat": 2.4}, {"branch": 2, "at": "q = (1/3, 1/7, 0)", "equivalent_wavevectors": 4, "frequency_cm-1": 42, "speed_km_per_s": 3.0, "lifetime_ps": 15, "percent_of_heat": 2.4}], "heat_capacity_weighted_anharmonic_linewidth_percent_of_frequency": 1.6, "cubic_forces_at_classical_thermal_displacements_percent_of_harmonic": 14, "four_phonon_percent_of_heat_carrying_phonons_scattering": 7, "tunnelling_percent_of_conductivity": 13}, "structure": {"cell": {"a": 12.919, "b": 5.228, "c": 17.552, "beta": 104.08}, "sites": [["Ba", "8f", 0.1627, 0.0036, 0.3331], ["Gd", "8f", 0.1144, 0.0108, 0.5845], ["Si", "8f", 0.0623, 0.4541, 0.1836], ["Si", "8f", 0.1186, 0.4667, 0.9566], ["O", "4e", 0, 0.3549, 0.25], ["O", "8f", 0.0188, 0.3566, 0.4004], ["O", "8f", 0.071, 0.178, 0.9622], ["O", "8f", 0.0813, 0.2445, 0.6892], ["O", "8f", 0.1572, 0.4006, 0.5411], ["O", "8f", 0.1647, 0.2727, 0.1932], ["O", "8f", 0.2063, 0.4579, 0.9043]], "relaxed_in": "r²SCAN", "starting_structure": "a measured one from the Crystallography Open Database"}, "ground_state": {"method": "r²SCAN", "program": "dft", "energy_above_hull_meV_per_atom": 0, "magnetic_order": "antiferromagnetic", "kind_of_order_is_decided_in_this_method": false}, "notes_on_the_results": {"notes": ["The direction of the lowest principal value lies along b.", "The values by direction aren't settled, since the mesh of phonons is too coarse for them.", "The conductivity would be 7% higher without four-phonon scattering, and unchanged in the relaxation-time approximation.", "Our own correction for the longest sound waves, which phono3py's mesh samples poorly, gives 16% of the conductivity.", "The grains' walls are taken to scatter every phonon. The conductivity in grains includes 0.34 W/(m K) of tunnelling, which was calculated again with the walls' scattering added to the modes' widths.", "Tunnelling isn't calculated again for the mean values without four-phonon scattering and with one isotope of each element, but is held at 0.34 W/(m K).", "By the fitted force constants, the lowest optical mode at Γ is 54 cm⁻¹, moving the atoms mostly along a, with 47% of its kinetic energy on Gd, 30% on Ba and 15% on O; and the lowest mode of the waves that double the cell, at q = (0, 0, 1/2), is 29 cm⁻¹, moving the atoms mostly along a, with 35% of its kinetic energy on Gd, 33% on Ba, 21% on O and 11% on Si. Under 40 cm⁻¹ the fit can be off by tens of cm⁻¹, and can hide a weak instability. A mode can be low because its atoms are heavy, so these shares needn't show which atom is held most loosely.", "A separate calculation of its harmonic spectrum, by frozen waves, found no imaginary mode at its own wavevectors.", "The remaining notes are on the crystal's structure and ground state.", "The magnetic order is undecided, since the lowest states are too close to rank with confidence."]}, "run_times": {"this_property": ["Drawing of randomly displaced supercells: 6 s on 4 vCPUs (AMD EPYC).", "r²SCAN single point, 74 runs (spin-polarised): from 24 s (126 atoms, 2 k-points) to 2.9 min (210 atoms, 3 k-points) on 16 vCPUs, summing to 85 min.", "PBEsol single point, 2 runs (42 atoms, spin-polarised): 27 s (25 k-points) and 59 s (80 k-points) on 16 vCPUs (AMD EPYC).", "PBEsol relaxation (42 atoms, 25 k-points, spin-polarised, 6 steps): 39 s on 16 vCPUs (AMD EPYC).", "PBEsol single point with band energies, 2 runs (42 atoms, 80 k-points, spin-polarised): 78 s (bands at 27 k-points) and 99 s (bands at 49 k-points) on 16 vCPUs (AMD EPYC).", "PBEsol DFPT permittivity and Born charges with their ground state (42 atoms, 25 k-points, further k-points of its own for the field's response, spin-polarised): 2.0 min on 16 vCPUs (AMD EPYC).", "phono3py and FourPhonon, phonon Boltzmann transport with three-phonon scattering and randomly sampled four-phonon processes, after a fit of force constants to given forces (42 atoms, 126 three-phonon q-points): 19 min on 16 vCPUs (Intel Xeon).", "Together these used 30 vCPU-hours."]}}